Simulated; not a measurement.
{"fragment": "SiF2I", "formula": "SiF2I", "face": "NiSi₂(111)", "about": "Part of a network of reactions for the thermal atomic layer deposition of NiSi2 on itself. The slab was cut from the crystal at rev-vdW-DF2's lattice (a = 5.437 Å), and is 10.9 Å thick, with its lowest 50% of atoms held and Si outermost. In rev-vdW-DF2 it had the lowest surface energy of 18 endings of 9 low-index faces that aren't polar, each in its smallest cell, at chemical potentials midway between those of the film's equilibria with its two neighbouring solids. In rev-vdW-DF2's tests of this slab with Cl, CO and an adatom, a finer k-mesh than the energies' moved an energy of adsorption by up to 0.02 eV (2.5%), a wider cell (where the site was the same) by 0.009 eV (1.1%), and more held layers by 0.01 eV (1.2%), where the percentages are of those energies' mean size.", "method": "Plane-wave PAW DFT. rev-vdW-DF2 made the structures and vibrations, from starts that learned potentials proposed, and r²SCAN+rVV10, optB88-vdW and RPBE are single points on those structures. optB88-vdW is close kin to rev-vdW-DF2, so their agreement shows little, and RPBE has no dispersion, so it binds large fragments too weakly. A star marks what is adsorbed. Each fragment is alone in its cell on a clean face, where a film that grows is crowded and rough. Energies are electronic, with no zero-point energy unless they say so. The slab is Ni36Si72, with its lowest 54 atoms held, in a cell of 1.15 nm² by 27.5 Å, with a dipole correction. Its k-mesh is 2×2 shifted for structures and 3×3 shifted for energies, which are extrapolated from a Gaussian smearing of 0.2 eV. Each energy had a search for lower electronic states. rev-vdW-DF2's also tested for a magnet, and the other methods have spin only where it found one. Free molecules and solids were relaxed in rev-vdW-DF2 too, in cells and meshes of their own, and each method has one cutoff for them and the slab. Atoms count as bonded within 1.22 times the sum of their covalent radii plus 0.1 Å, and hollows of different stacking aren't told apart. Wavenumbers are with the slab held still, so by the reduced mass the stretch of a bond to one of its atoms is too low, by up to about half where that atom is much the lighter.", "search": "The learned potential PET-MAD relaxed 112 starts, which were made by docking it at random sites. It then tried 64 changes to the lowest. Another learned potential relaxed 144 more starts. DFT relaxed 3 of the proposed structures.", "known_errors": ["Against 9 binding energies of H, O and small molecules on Ru, Rh and Ir, derived from measurements, the mean absolute error was 0.33 eV (29% of the mean size) in rev-vdW-DF2, 0.49 (43%) in r²SCAN+rVV10, 0.33 (29%) in optB88-vdW and 0.29 (25%) in RPBE. In rev-vdW-DF2, all of them were too strong. RPBE's error is mostly that of NH₃ and two alkanes, which it binds too weakly or not at all. In rev-vdW-DF2, 7 differences between them of over 0.2 eV (0.61 on average) were 25% off, and 100% had the right sign. So rev-vdW-DF2 missed our pass mark (0.2 eV and 25%, with differences under 50% off and 85% right in sign). Trends between faces are barely tested. No measured case had a halogen, a precursor or a large ligand, or was on Mo or a compound.", "A random 75 early fragments were searched again, about three times as hard and from another seed. In rev-vdW-DF2 that found a state over 0.1 eV lower (3% of a mean formation energy) in 6 of them, by at most 0.8 eV. The larger ones among them had had about 50 to 65 starts on PET-MAD, where later ones have 112."], "first_starts_that_became_something_else_on_PET-MAD": {"SiFI* + F*": 6, "SiF2* + I*": 5, "SiF* + F* + I*": 2}, "formation_energy_eV": {"reaction": "2 HF(g) + SiH4(g) + HI(g) → SiF2I* + 3.5 H2(g)", "rev-vdW-DF2": -3.95, "r²SCAN+rVV10": -4.22, "optB88-vdW": -4.14, "RPBE": -3.06, "range": "1.16 eV, 30% of their mean size (0.27 eV without RPBE)", "signs": "agree"}, "in_rev-vdW-DF2": {"bonded": "Si to 1 Si", "bonds_to_the_slab_Å": {"Si2–Si(s)": [2.34]}, "own_bonds_Å": {"F1–Si2": 1.6, "Si2–F3": 1.6, "Si2–I4": 2.47}, "bader_charge_e": -0.24, "bader_charges_e": {"F1": -0.85, "Si2": 1.96, "F3": -0.85, "I4": -0.48}, "work_function_eV": {"clean": 4.74, "with_it": 5.06}, "largest_move_of_a_slab_atom_Å": 0.04, "wavenumbers_cm-1": "14 21 28 56 142 152 177 193 337 420 809 876", "structure_Å": "F1 0.00 0.00 2.89; Si2 0.04 -1.50 2.31; F3 -1.28 -2.22 2.89; I4 2.00 -2.62 3.29; Si(s) 0.07 -1.52 -0.03"}, "run_times": ["a search for a fragment's poses with the learned potential PET-MAD (112 atoms): 1,066 s on 16 vCPUs (Intel Xeon).", "relaxations with a learned potential, and not DFT (112 atoms): 19 s on one shared H100.", "rev-vdW-DF2 relaxation of a slab, 4 runs (108 to 112 atoms): 33 to 382 s each on 16 vCPUs (AMD EPYC, Intel Xeon).", "rev-vdW-DF2 single point on a slab, with a search for lower electronic states, 3 runs (108 to 112 atoms): 26 to 499 s each on 16 vCPUs (AMD EPYC, Intel Xeon).", "r²SCAN+rVV10 single point on a slab, with a search for lower electronic states, 2 runs (108 to 112 atoms): 128 to 341 s each on 16 vCPUs (AMD EPYC, Intel Xeon).", "optB88-vdW single point on a slab, with a search for lower electronic states, 2 runs (108 to 112 atoms): 47 to 145 s each on 16 vCPUs (AMD EPYC, Intel Xeon).", "RPBE single point on a slab, with a search for lower electronic states, 2 runs (108 to 112 atoms): 45 to 51 s each on 16 vCPUs (AMD EPYC).", "rev-vdW-DF2 force constants of an adsorbate by finite differences in the DFT code (112 atoms): 360 s on 16 vCPUs (AMD EPYC)."]}